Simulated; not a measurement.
{"formula": "GdAl2", "space_group": "Fd-3m", "property": "the elastic constants, and the bulk, shear and Young's moduli", "method": {"name": "small strains, starting from the crystal as relaxed in BLYP", "program": "our DFT code", "run_in": "BLYP", "as_run": ["Our DFT code strained the relaxed crystal, in BLYP."], "in_general": "The cell is strained slightly along each independent direction, its atoms are relaxed, and the elastic constants are read from the stresses, in the ground state's own method and magnetic order. The moduli are Hill's means for a dense polycrystal at 0 K. They say how a perfect crystal gives at first, and nothing of when it yields or breaks. Our DFT code, VASP or ABINIT gives the forces and stresses, and our own scripts fit the constants to them. Outside our DFT code they also relax the atoms, and they correct VASP's stress for its cutoff."}, "notes": ["Our DFT code strained the relaxed crystal, in BLYP."], "structure": {"origin_choice": 2, "cell": {"a": 8.016}, "sites": [["Gd", "8a", 0.125, 0.125, 0.125], ["Al", "16d", 0.5, 0.5, 0.5]], "relaxed_in": "BLYP", "starting_structure": "a calculated one from the Materials Project"}, "values": {"bulk_modulus_in_GPa": 66, "shear_modulus_in_GPa": 47, "Young's_modulus_in_GPa": 115}, "notes_on_the_results": {"notes": ["Elastic constants in GPa (atoms relaxed under strains of about 2%): C₁₁ = 137, C₁₂ = 30.5, C₄₄ = 44.0.", "A polycrystal, by Hill's mean: bulk modulus 65.8 GPa, shear modulus 47.4 GPa, Young's modulus 115 GPa, Poisson's ratio 0.21."]}, "run_times": {"this_calculation": ["Our DFT code, BLYP relaxation in a fixed cell for the elastic constants, 3 runs (6 atoms, 12×12×12 k-mesh, spin-polarised): from 5 s (1 step) to 48 s (3 steps) on 16 vCPUs, summing to 86 s."]}}